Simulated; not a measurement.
{"material": "amorphous Ge₄₉Te₃₃Se₁₈", "family": "infrared chalcogenide glasses", "design": {"base": "Ge", "second": "Te", "second_percent": 33, "third": "Se", "third_percent": 18, "fourth": null, "fourth_percent": 0}, "nominal_atomic_percent": {"Ge": 49.0, "Se": 18.0, "Te": 33.0}, "method": "A learned potential (a NEP) cooled 6 melts of about 100 atoms (starting temperature 1200 K) at 0.7 to 6.3 K/ps, under 0.3 GPa, and another, PET-MAD, annealed them. r²SCAN+rVV10 then relaxed each glass's atoms and volume at 0 K. The melts were cooled under a load, which was chosen to bring six trial glasses near their measured densities. So fast a quench leaves more disorder than a real glass has, and the composition may really crystallise or unmix. The cells were relaxed in r²SCAN+rVV10 at one k-point, without spin, first by VASP and then more tightly by our DFT code, which moved a cell's atoms by up to 0.83 Å. The density, the neighbours, the spectrum and HSE06's levels are our DFT code's, of the cells as it left them. The moduli, the formation energy and any dielectric constant are VASP's, of the cells as VASP had left them. A cell counts as relaxed if no force is over 0.15 eV/Å. A learned potential proposes how the ions follow a strain or a field, and directions in which it slides are pinned. That can leave one cell's modulus a fifth too high. The moduli are Voigt's averages, an upper bound. Neighbours are counted within 0.4 Å of the sum of their covalent radii but not across four-membered rings, and their means are over the atoms. The mean bond length averages each kind of bond's median. The formation energy is from the elements' crystals and molecules, whose runs had their own cutoff and k-meshes, with no correction. The electrons' responses are plain r²SCAN's. The spectrum is our DFT code's, of independent electrons on a 2×2×2 mesh, with the empty bands raised by HSE06's shift. Tauc's line is fitted where α is 100,000 to 400,000 per cm. The index is at 1550 nm, from that spectrum alone. The index leaves out the defects' absorption, below the Tauc gap or under 0.25 eV in r²SCAN. A nearly gapless cell's index can be a fifth from the others'. The gap between a cell's HSE06 levels is left out where its gap at Γ in r²SCAN+rVV10 is under 0.25 eV, as such a cell may have a lower state with spin. In plain r²SCAN the mean gap of the cells whose HSE06 gaps are given is 0.47 eV at Γ, but 0.19 eV on the spectrum's mesh, so a gap at Γ can overstate a cell's band gap.", "check_against_measurements": {"summary": "Against measurements on chalcogenide films and glasses, this method's mean error, and its root-mean-square error in a change, were: density 3% low and 4% (32 cases, and 1 with no value); Young's modulus 14% low and 20% (32 cases); index 7% high and 11% (18 cases); dielectric constant κ 4% high and 24% (8 cases, and 2 with no value); Tauc gap 22% low and 29% (27 cases). Over amorphous materials of all sorts, they were 1% high and 2% for 50 bond lengths, and 1% high and 13% for 53 coordination numbers. Between like materials the Tauc gap did no better than predicting no change. There were too few cases to judge dielectric constant κ. No formation energy or thermal conductivity was compared. The check didn't have our DFT code's relaxation, spectra and levels, so the errors with those are untested.", "properties": {"density": {"bar": "met", "least_change_taken_as_resolved": "10%"}, "Young's modulus": {"bar": "missed, with an error in a change of 20%, against a bar of 13% and 44% for predicting no change", "least_change_taken_as_resolved": "22%"}, "refractive index": {"bar": "missed, with an error in a change of 11%, against a bar of 3.5% and 22% for predicting no change", "least_change_taken_as_resolved": "13%"}, "mean bond length": {"bar": "missed, with an error in a change of 2.7% among films, against a bar of 2% and 22% for predicting no change", "least_change_taken_as_resolved": "4%"}, "mean coordination number": {"bar": "missed, with an error in a change of 13% (15% among films), against a bar of 10% and 69% for predicting no change", "least_change_taken_as_resolved": "17%"}}, "failed": {"Tauc gap, between like materials": "an error in a change of 29%, against a bar of 9% and 24% for predicting no change"}}, "caution": "Some of these results are doubtful; see the notes after them.", "density_g_per_cm3": {"mean": 5.298, "standard_error": 0.047, "cells": 5}, "youngs_modulus_gpa": null, "refractive_index": {"mean": 4.47, "standard_error": 0.063, "cells": 5}, "tauc_gap_ev": {"mean": 0.43, "standard_error": 0.054, "cells": 5}, "mean_coordination": {"mean": 3.032, "standard_error": 0.022, "cells": 5}, "mean_bond_length_angstrom": {"mean": 2.629, "standard_error": 0.01, "cells": 5}, "formation_energy_ev_per_atom": {"mean": 0.002, "standard_error": 0.002, "cells": 5}, "reuss_lower_bound_on_youngs_modulus_gpa": null, "neighbours": {"Ge": {"Ge": {"number": 0.939, "median_distance_angstrom": 2.534}, "Se": {"number": 0.914, "median_distance_angstrom": 2.491}, "Te": {"number": 1.706, "median_distance_angstrom": 2.728}}, "Se": {"Ge": {"number": 2.489, "median_distance_angstrom": 2.491}}, "Te": {"Ge": {"number": 2.533, "median_distance_angstrom": 2.728}}}, "spectrum": {"note": "Near and below the gap it includes the defect states that so fast a quench leaves. There one cell's transition can dominate, and so coarse a mesh can exaggerate it. Points that those lowest transitions dominate are left out.", "photon_energy_ev": [0.9, 1.4, 1.9, 2.4, 2.9, 3.4], "epsilon_2": [7.403, 9.715, 11.62, 14.205, 15.239, 15.69]}, "each_cells_hse06_gap_between_levels_at_gamma_ev": [0.501, 0.666, 0.864, 0.735, null], "hse06_shift_of_the_spectrum_ev": 0.271, "each_cells_refractive_index": [4.481, 4.643, 4.475, 4.25, 4.525], "notes_on_the_results": {"why_null": "Values of youngs_modulus_gpa and reuss_lower_bound_on_youngs_modulus_gpa that aren't known to be sound are left out.", "remarks": ["1 of the 6 melts showed Bragg peaks at first, and ended amorphous only when cooled again, faster.", "1 of the 6 melts ended with crystallites or stacked layers, and is left out.", "Cell 1 gave no response to a field. As VASP had left it, its gap in r²SCAN is under 0.25 eV, which is too narrow for a finite field.", "Cell 1 gave no elastic constants. The learned potential, which proposes the ions' moves, kept sliding into other minima.", "Cell 3 gave no response to a field. As VASP had left it, its gap in r²SCAN is under 0.25 eV on the spectrum's finer mesh, which is too narrow for a finite field, and its response is left out.", "Cell 4 gave no response to a field. As VASP had left it, its gap in r²SCAN is under 0.25 eV on the spectrum's finer mesh, which is too narrow for a finite field, and its response is left out.", "HSE06's highest filled and lowest empty levels at Γ may be a defect's.", "HSE06's shift is how much further apart it puts the six levels on each side of the gap, on average, than r²SCAN does.", "Tauc's line is fitted to the cells' mean r²SCAN spectrum of independent electrons, raised by HSE06's shift, where α is 100,000 to 400,000 cm⁻¹.", "The cells that have a spectrum have a mean density of 5.298 g/cm³.", "These cells' mean spectrum absorbs at the index's wavelength (α is about 60,000 cm⁻¹), so that figure is the real part."]}, "run_times": ["melt and quench on a learned NEP in LAMMPS, and an anneal on PET-MAD-S 1.6, 6 runs (100 atoms): 792 to 1,772 s each on 4 vCPUs (AMD EPYC, Intel Xeon).", "r²SCAN+rVV10 relaxation in our DFT code, 5 runs (100 atoms): 73 to 191 s each on 8 vCPUs (AMD EPYC).", "r²SCAN optical spectrum and HSE06 levels in our DFT code, 5 runs (100 atoms): 103 to 181 s each on 16 vCPUs (AMD EPYC, Intel Xeon)."]}